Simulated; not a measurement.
{"formula": "K6MgH8", "space_group": "Fm-3m", "property": "spin–orbit splittings at the band edges", "method": {"name": "r²SCAN with spin–orbit coupling", "program": "dft", "known_error": "In our tests on 11 semiconductors with no atom heavier than tellurium, r²SCAN's split-off energies were typically 5% under the measured ones (in Carrier and Wei, arXiv:cond-mat/0403409), while its gaps are usually too narrow, and its spin splittings have had only one test against measurement (Sakano et al., arXiv:1205.3005)."}, "notes": ["The bands, and so the gap, were made self-consistent with spin–orbit coupling, with no atom moved.", "The crystal has an inversion, which with time reversal keeps every level twofold, so no band's spins are split.", "The remaining notes are on the crystal's structure and ground state.", "The gap in r²SCAN is typically 20 to 30% too narrow, by our tests."], "values": {"r²SCAN_gap_without_the_coupling_eV": 2.72, "r²SCAN_gap_with_the_coupling_eV": 2.72, "valence_top_at": "X", "conduction_bottom_at": "Γ", "valence_spin_splitting_meV": 0, "valence_spin_splitting_coefficient_α_eV_Å": 0, "conduction_spin_splitting_meV": 0, "conduction_spin_splitting_coefficient_α_eV_Å": 0}, "structure": {"cell": {"a": 10.808}, "sites": [["K", "24d", 0, 0.25, 0.25], ["Mg", "4a", 0, 0, 0], ["H", "8c", 0.25, 0.25, 0.25], ["H", "24e", 0.1931, 0, 0]], "relaxed_in": "r²SCAN", "starting_structure": "a calculated one, made by putting other elements into a structure from the Materials Project or the Crystallography Open Database and relaxing it with the learned potential PET-OMat"}, "ground_state": {"method": "r²SCAN", "program": "dft", "energy_above_hull_meV_per_atom": 43, "magnetic_order": "none"}, "notes_on_the_results": {"notes": ["Without the coupling, neither edge is a threefold level that lies clear of the other bands, so no split-off energy is given."]}, "run_times": {"this_property": ["r²SCAN+SOC single point with band energies (15 atoms, 3×3×3 k-mesh, with a search for the band edges over many further k-points): 6 s on 16 vCPUs (Intel Xeon)."]}}